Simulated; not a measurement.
{"formula": "YPd14Au", "space_group": "P4/mmm", "property": "Mössbauer parameters", "of": {"nucleus": "197Au"}, "method": {"name": "r²SCAN", "program": "dft", "known_error": "Those of linear gold(I) were 11 to 38% too small, and those of square-planar gold(III) up to 1.9 mm/s off, most of all where the measured one is near zero."}, "notes": ["Spin–orbit coupling is left out, which can move the gradients at and beside Au. In our tests it moved some heavy elements' by next to nothing, and Bi's in Bi₂Se₃ by over half."], "values": {"sites": {"Au": {"isomer_shift_mm_per_s": null, "quadrupole_splitting_mm_per_s": 0.16, "Vzz_1e21_V_per_m2": 1.51, "asymmetry": 0, "Vzz_axis": "along c"}}}, "structure": {"cell": {"a": 5.589, "c": 8.002}, "sites": [["Y", "1a", 0, 0, 0], ["Pd", "1b", 0, 0, 0.5], ["Pd", "1d", 0.5, 0.5, 0.5], ["Pd", "2e", 0, 0.5, 0.5], ["Pd", "2f", 0, 0.5, 0], ["Pd", "8r", 0.2513, 0.2513, 0.256], ["Au", "1c", 0.5, 0.5, 0]], "relaxed_in": "r²SCAN", "starting_structure": "a calculated one from the Alexandria database"}, "ground_state": {"method": "r²SCAN", "program": "dft", "energy_above_hull_meV_per_atom": 13, "magnetic_order": "none"}, "notes_on_the_results": {"notes": ["The parameters are for atoms at rest. Velocities are for the γ ray of 77.3 keV. The splitting has the sign of eQVzz, for the ground level's tabulated quadrupole moment Q of +547 mb (Stone, IAEA, INDC(NDS)-0833, 2021).", "At Au the isomer shift comes out as +0.99 mm/s.", "At Au, a coarser mesh of k-points changes the quadrupole splitting by 0.01 mm/s.", "By Löwdin's projections in the DFT code, Au's d orbitals hold 9.69 electrons, and dxy + dx²−y² − (dxz + dyz)/2 − dz² is 0.00, with z along the axis of Vzz. These counts move charge from anions to cations, so they compare only between sites with like neighbours, and to about 0.03 electron. A positive imbalance makes Vzz more positive, but uneven p orbitals, which aren't counted, often outweigh it.", "The isomer shift is against a source in Pt, from the density at the nucleus by a straight line that is fitted to the measured shifts of 12 sites. It misses those by nearly a fifth of their range, so the shift isn't given as a value."]}, "run_times": {"this_property": ["r²SCAN single point with electric field gradients (16 atoms, 720 k-points): 96 s on 4 vCPUs (Intel Xeon).", "r²SCAN single point with electric field gradients on a coarser k-mesh as a check (16 atoms, 384 k-points): 54 s on 4 vCPUs (Intel Xeon).", "r²SCAN single point (16 atoms, 864 k-points): 31 s on 16 vCPUs (AMD EPYC).", "Together these used 18 vCPU-minutes."]}}